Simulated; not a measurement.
{"formula": "Pd3Au3Zn2", "space_group": "P-62m", "property": "orbital make-up of the electronic states", "method": {"name": "r²SCAN, with Löwdin's projections of the states", "program": "our DFT code", "known_error": "In our tests on 61 crystals, our DFT code and VASP agreed within 0.05 eV on a centre and 1 point on a share nine times in ten, but another choice of orbitals often changes a share by 10 to 60% of itself, and typically moves a centre by 0.1 eV, or by 0.3 for an early metal's d and 0.7 for a metal's p."}, "notes": ["Our DFT code projects the states on free atoms' orbitals, made orthogonal by Löwdin's method, and our own script averages over energy, so counts and shares are approximate.", "A shell's centre is the mean energy of the middle 80% of its filled states, over all its element's atoms, and its marks are the means around their 10% and 90% points. Its count includes its share of the bonds, so a formally empty shell has one too.", "In our tests against measurement (in arXiv:1505.05245 and arXiv:2007.11150), r²SCAN put the d states of Zn and Cd 1.6 to 3.2 eV too high.", "Energies are from the Fermi level, and states are counted down to −12 eV, or −17 for Zn 3d. A shell may have gaps between its marks, so its centre is a mean and needn't be a level. Weight in a distant band can pull a mark far out, and the centre too.", "Densities of states are of both spins, and are converged to about 5%, except beside narrow peaks and in dips. Those at the Fermi level are averaged over about 0.1 eV, so beside a steep edge they take in its tail.", "These states are calculated without spin–orbit coupling, which would split Au 5d."], "caution": "Some of these results are doubtful; see the notes after them.", "structure": {"cell": {"a": 7.017, "c": 2.93}, "sites": [["Pd", "3f", 0.4, 0, 0], ["Au", "3g", 0.7614, 0, 0.5], ["Zn", "2d", "1/3", "2/3", 0.5]], "relaxed_in": "r²SCAN", "starting_structure": "a calculated one from the Alexandria database"}, "values": {"filled_shells": {"Pd 4d": {"electrons_per_atom": 9.5, "centre_eV": -2.74, "lower_mark_eV": -5.3, "upper_mark_eV": -1.3}, "Au 5d": {"electrons_per_atom": 9.8, "centre_eV": -4.22, "lower_mark_eV": -5.8, "upper_mark_eV": -1.9}, "Zn 3d": {"electrons_per_atom": 10.0, "centre_eV": -7.4, "lower_mark_eV": -7.6, "upper_mark_eV": -6.4}}, "states_at_the_fermi_level_per_eV_per_atom": 0.27, "mean_states_per_eV_per_atom_in_ranges_from_the_fermi_level": {"−1.5 to 0 eV": 0.58, "−0.3 to 0 eV": 0.28, "0 to 0.3 eV": 0.27, "0 to 1.5 eV": 0.3}, "shares_at_the_fermi_level_percent": {"Pd 4d": 25, "Au 5d": 13, "the rest": 62}, "states_at_the_fermi_level_per_eV_per_atom_of_its_element": {"Pd 4d": 0.18, "Au 5d": 0.091, "Zn 3d": 0.005}}, "ground_state": {"method": "r²SCAN", "program": "our DFT code", "energy_above_hull_meV_per_atom": 32, "magnetic_order": "none"}, "notes_on_the_results": {"notes": ["Within 1.5 eV of the Fermi level the density of states, per eV and atom and averaged over about 0.1 eV, is highest (1.56) at the lower end of that range. Within 1.5 eV of the Fermi level it is lowest (0.26) at the upper end of that range.", "The rest of the states lies in shells that aren't named, such as most elements' outer s, or in no orbital, as between the atoms. At the Fermi level it is so large that the named shells are a poor description. Most metals' empty p shells aren't projected on, so their neighbours' counts and shares take in part of that weight."]}, "run_times": {"this_property": ["Our DFT code, r²SCAN single point with density of states (8 atoms, 432 k-points, 2,662-point k-mesh for the density of states): 68 s on 4 vCPUs (AMD EPYC)."]}}